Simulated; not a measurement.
{"formula": "Cr3Ir5", "space_group": "Amm2", "property": "plasma frequency and Fermi velocity", "method": {"name": "r²SCAN", "program": "The DFT code and BoltzTraP2 26.3.1", "known_error": "In our tests on 28 metals, its plasma frequencies missed the measured ones by 13% in the median and were mostly too high, most of all in the magnets Fe and FeSn, at 1.7 and 2.6 times the measured."}, "notes": ["BoltzTraP2 interpolated the bands from 301 irreducible k-points. The sums over the Fermi surface are at 300 K, without spin–orbit coupling. The plasma frequency is Drude's, unscreened. All electrons are taken to have one mean free path λ, which isn't calculated. Correlations that make electrons heavier are left out.", "These are the figures of the magnetic order that is given, and can change much with that order.", "The remaining notes are on the crystal's structure and ground state.", "r²SCAN puts the magnetic metals Cr, Fe and Co too low in energy beside many of their compounds, so one that has been made can seem unstable, most of all where that element is among its competing phases.", "r²SCAN can give a metal moments that are too large, or that the real one lacks, and can choose the wrong order.", "r²SCAN's large moments on Cr made several metals' volumes over 5% too large in our tests."], "caution": "The crystal's structure or ground state is in some doubt; see the notes after the results.", "structure": {"cell": {"a": 4.331, "b": 5.42, "c": 9.319}, "sites": [["Cr", "2a", 0, 0, -0.004], ["Cr", "2a", 0, 0, 0.5], ["Cr", "2b", 0.5, 0, 0.169], ["Ir", "2b", 0.5, 0, 0.6653], ["Ir", "4d", 0, 0.2498, 0.2462], ["Ir", "4e", 0.5, 0.2518, 0.9174]], "relaxed_in": "r²SCAN", "starting_structure": "a calculated one, made by putting other elements into a structure from the Materials Project or the Crystallography Open Database and relaxing it with the learned potential PET-OMat"}, "values": {"plasma_frequency_eV": 4.55, "rms_fermi_velocity_1e5_m_per_s": 4.22, "resistivity_times_mean_free_path_1e-16_ohm_m2": 10.9, "lowest_plasma_frequency_eV": 4.12, "highest_plasma_frequency_eV": 4.74, "resistivity_times_mean_free_path_along_best_axis_1e-16_ohm_m2": 10.4, "resistivity_times_mean_free_path_along_worst_axis_1e-16_ohm_m2": 11.9, "spin_polarisation_of_current_percent": 16}, "ground_state": {"method": "r²SCAN", "program": "dft", "energy_above_hull_meV_per_atom": 7, "magnetic_order": "ferrimagnetic"}, "notes_on_the_results": {"notes": ["The plasma frequency is 4.74 eV along c, 4.74 along b and 4.12 along a, with a root mean square of 4.55.", "The resistivity times λ is 10.4 × 10⁻¹⁶ Ω m² along b, 10.5 along c and 11.9 along a, with a harmonic mean of 10.9.", "The mean plasma frequency is 3.47 eV for the majority spin and 2.94 eV for the minority spin, which add in squares. In these sums the two spins have 0.31 and 0.29 states per eV and atom, with root-mean-square velocities of 4.49 and 3.92 × 10⁵ m/s. With one relaxation time, the current's spin polarisation is 16%, in favour of the majority spin.", "The remaining notes are on the crystal's structure and ground state.", "Another structure of this formula, one from Alexandria in space group Cmmm, lies 7 meV per atom below the crystal."]}, "run_times": {"this_property": ["r²SCAN single point with band energies, 3 runs (8 atoms, 864 k-points, spin-polarised): from 32 s (bands at 135 k-points) to 42 s (bands at 301 k-points) on 16 vCPUs (AMD EPYC), summing to 1.8 min.", "BoltzTraP2, band interpolation and Boltzmann transport, 2 runs (8 atoms, 18 bands): 11 s (135 irreducible k-points) and 14 s (301 irreducible k-points) on 4 vCPUs (Intel Xeon).", "Together these used 31 vCPU-minutes."]}}